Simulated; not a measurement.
{"formula": "Hf2PtGa2", "space_group": "P4/mbm", "property": "optical response and colour of a metal", "method": {"name": "r²SCAN", "program": "dft", "known_error": "In our tests on 21 metals, its reflectance near 633 nm missed the measured one by 4 percentage points in the median, but by 19 to 28 in copper, TiN and AuAl₂, and in an earlier test by 38 in VN."}, "notes": ["The spectrum is that of independent particles, without local fields or spin–orbit coupling. The free electrons' damping isn't calculated, but taken as 0.1 eV. The transitions between bands are smeared by 0.1 eV, and their lifetimes, which would smooth peaks and dips, are left out.", "A reflectance is a flat surface's at normal incidence, and the colour is that of its mirror reflection in daylight. They and ε are means over polarisations. The film is free-standing and has that mean ε, and the sunlight is AM1.5G. The sphere is far smaller than the wavelength, and a value for a range is a mean over photon energy.", "The lowest plasmon is taken as the first energy at which ε₁ rises through zero with an ε₂ under 2, or under 5 if that zero is sharp. The strongest peak of energy loss can lie far higher. Over 8 eV ε₁ often grazes zero, so the plasmon can be many eV wide, and another zero could have counted. Its energy hasn't been tested against measurement."], "values": {"unscreened_plasma_energy_of_free_electrons_eV": 2.5, "least_unscreened_plasma_energy_over_polarisations_eV": 2.15, "polarisation_of_plasmon_and_onset": "along c", "lowest_plasmon_eV": 16.61, "interband_onset_eV": null, "reflectance_percent": {"450 nm": 48, "550 nm": 46, "633 nm": 47, "650 nm": 48}, "permittivity_at_633_nm": {"ε1": 9.1, "ε2": 19}, "interband_ε2": {"0.5 eV": 19, "0.75 eV": 20, "1 eV": 20, "1.25 eV": 21, "1.5 eV": 22, "2 eV": 19, "3 eV": 16, "5 eV": 10}, "colour_CIELAB": {"L*": 74, "a*": 2, "b*": -2, "C*": 3}, "sunlight_absorbed_by_an_opaque_piece_percent": 50, "daylight_through_a_10_nm_film_percent": 23, "width_of_hyperbolic_range_eV": 0.0, "absorption_of_a_small_sphere_in_water_um2_per_um3": {"400 to 700 nm": 11, "700 to 1350 nm": 4.3}, "mean_interband_ε2_from_800_to_2500_nm": 20}, "structure": {"cell": {"a": 6.458, "c": 4.158}, "sites": [["Hf", "4g", 0.1714, 0.6714, 0], ["Pt", "2b", 0, 0, 0.5], ["Ga", "4h", 0.3651, 0.8651, 0.5]], "relaxed_in": "r²SCAN", "starting_structure": "a calculated one from the Alexandria database"}, "ground_state": {"method": "r²SCAN", "program": "dft", "energy_above_hull_meV_per_atom": 28, "magnetic_order": "none"}, "notes_on_the_results": {"notes": ["The free electrons' plasma energy is 2.50 eV (2.1 across c and 3.1 along c). The plasmon is given for light polarised along c, where the crystal conducts best. That polarisation's ε₁ first rises through zero at 0.57 eV, but with an ε₂ of 33 that is too damped to count as a plasmon. The lowest zero that is sharp, or has little loss, is the plasmon at 16.61 eV.", "Up to 8 eV, the mean ε₂ of the transitions between bands has local peaks of 22 at 1.5 eV and 12 at 6.1 eV. For light polarised along c, the ε₂ of the transitions between bands is already over 1 at 0.3 eV, the lowest energy that is looked at, so no onset is given. A clear window, in which it stays under 1 just above the plasmon, is looked for only where the plasmon lies under 5 eV.", "At 633 nm, by axis, ε is 12 + 23i across c and 3.4 + 11i along c. Depending on the polarisation, it reflects 51% across c and 40% along c, a contrast of 12 points by the unrounded values.", "The absorption of a small sphere of it in water has no strong, clear peak between 0.5 and 5 eV, but rises to 45 μm² per μm³ by 5 eV. The sphere's plasmon needs ε₁ near −3.5 and a small ε₂.", "From 2.87 eV to 3.72 eV, ε₁ is negative for one polarisation and positive for another, and that is the widest of several such stretches. But to count as hyperbolic it has to be larger in size than ε₂ in both, and no such range is 0.05 eV wide. Within that stretch it comes nearest at 3.32 eV, where ε is −1.6 + 15i across c and 8.4 + 10i along c."]}, "run_times": {"this_property": ["r²SCAN single point with independent-particle optics (10 atoms, 350 k-points, 175-point k-mesh for the optics, 180 bands, k·p interpolation between the k-points): 95 s on 4 vCPUs (Intel Xeon)."]}}